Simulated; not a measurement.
{"formula": "MgZnSe2", "space_group": "P-4m2", "property": "point defect", "of": {"defect": "Li on Zn's site"}, "method": {"name": "DD-RSH-CAM supercell at one k-point, with the atoms relaxed from where r²SCAN+rVV10 left them after a search in PBEsol, and corrected for its size, with r²SCAN+rVV10's changes of energy in a larger supercell of 96 atoms", "program": "VASP 6.6.1, with our DFT code for the band gap and the permittivities, and pydefect 0.10.1 for the correction", "known_error": "Four deep acceptors' levels were 0.4 to 1.2 eV deeper than measured; those tests had no larger supercell and no relaxation in the hybrid."}, "notes": ["Charges from +1 to −1 were calculated, in a supercell of 48 atoms whose images lie 10.8 Å apart. There, at one mean-value k-point, away from Γ, VASP relaxed ten defect structures with PBEsol, and then, with r²SCAN+rVV10, the best at each charge that the defect held. A relaxation stops, often at its first step in the second functional, once it is predicted to gain under 4 meV more in the first or 8 meV in the second, and that gain is counted. One that runs out of steps may have up to 50 meV left. The size correction (after Kumagai and Oba) uses a static permittivity of 7.8 to 8.1 by axis.", "This Li has no valence electron left to give once the defect's charge is −1, so at +1 the further holes are on the host's atoms, some of which may have formed a new bond. Only the nearest neighbours are listed, so longer bonds may be left out.", "The remaining notes are on the crystal's structure and ground state.", "The gap in r²SCAN+rVV10 is typically 20 to 30% too narrow, by our tests."], "caution": "Some of these results are doubtful; see the notes after them.", "values": {"host_band_gap_eV": 3.73, "stable_charges": [1, -1], "further_charges_may_be_stable": true, "transition_levels": [{"charges": "+1/-1", "above_valence_band_eV": 0.83, "below_conduction_band_eV": 2.9}]}, "structure": {"cell": {"a": 4.08, "c": 5.817}, "sites": [["Mg", "1a", 0, 0, 0], ["Zn", "1c", 0.5, 0.5, 0.5], ["Se", "2g", 0, 0.5, 0.2629]], "relaxed_in": "r²SCAN+rVV10", "starting_structure": "an ordered model of a disordered alloy, made by putting other elements into a structure from the Materials Project or the Crystallography Open Database and relaxing it with the learned potential PET-OMat"}, "ground_state": {"method": "r²SCAN+rVV10", "program": "our DFT code", "energy_above_hull_meV_per_atom": 30, "magnetic_order": "none"}, "notes_on_the_results": {"notes": ["VASP then relaxed the perfect cell and four of the defect's structures in DD-RSH-CAM, on the same lattice but without dispersion forces. The perfect cell's atoms moved by up to 0.02 Å, which gained 0.05 eV, and the defect's structures were given the same moves beforehand. The valence-band top is the perfect cell's highest level, moved by r²SCAN's step from its k-point to the true top, and the gap of 3.7 eV is DD-RSH-CAM's by our DFT code. DD-RSH-CAM's share of exact exchange falls from 100% at short range to 19% at long range, which is the inverse of the crystal's electronic permittivity, and is half way between at 0.4 Å.", "With r²SCAN+rVV10, VASP also relaxed the states that are stable or nearly so in a larger supercell, of 96 atoms whose images lie 14.2 Å apart, and corrected them likewise. That changed their energies by +0.08 eV at +1, +0.04 eV at 0 and 0.00 eV at −1. DD-RSH-CAM wasn't run in that cell, and its energies at those charges are given the same changes.", "As the Fermi level rises through the gap, the defect's charge goes from +1 to −1. (+1/−1) lies 0.83 eV above the valence-band top and 2.90 eV below the conduction-band bottom. It takes more than one electron at once (negative U), and there the charge 0 lies 0.26 eV higher.", "Counting from the valence-band top, the study from r²SCAN+rVV10's energies, in HSE06's gap of 2.9 eV, has (0/−1) at 0.53 eV. That puts (0/−1) 2.41 eV below HSE06's conduction-band bottom. That study's energy at a charge of 0 isn't plain r²SCAN's, whose self-interaction tends to spread a carrier. The trapped hole's energy is taken from its orbital, as calculated in the same structure without that carrier.", "At a charge of −1, it has 4 Se at 2.50 Å, where Zn had 4 Se at 2.47 Å. At a charge of +1, it has 4 Se at 2.37 to 2.53 Å, where Zn had 4 Se at 2.47 Å, and lies 0.5 Å off the site, and 2 Se atoms have moved 0.9 Å off their sites.", "The defect's own relaxation in DD-RSH-CAM gained 0.04 eV at +1, 0.02 eV at 0 and 0.01 eV at −1. With self-interaction taken out, the study in r²SCAN traps a hole 0.53 eV from the valence-band top, at a charge of 0. Methods can differ by half an eV or more on such a carrier, even on one structure.", "The following capture's numbers are only for information, and aren't settled, since one of its two states isn't counted as stable. At a charge of 0 the defect can capture an electron from the conduction-band bottom, which frees 3.16 eV. The atoms then move, by 4.0 amu^½ Å in mass-weighted distance, and give 0.69 eV to phonons, so the emission peaks at 2.47 eV. Of that relaxation, 0.11 eV is the correction for the cell's size, mostly for the ions' polarisation beyond it. The motion and its forces are only those within the cell. By the forces that set off that motion, the phonons' mean energy is 26 meV, and so the Huang–Rhys factor is 26. That makes the band 0.32 eV wide at half its height in the cold, and 0.46 eV at 300 K. The two states' parabolas cross 2.2 eV up, which is the classical barrier to capture without light. Any error in DD-RSH-CAM's gap passes into these energies. This capture is at the level (0/−1), 0.57 eV above the valence-band top and 3.16 eV below the conduction-band bottom. That isn't among the levels above, since the state at a charge of 0 misses being stable by 0.26 eV where it comes nearest. In that state, with one unpaired electron and 70% of the atoms' spin on one Se, it has 3 Se at 2.43 Å, where Zn had 4 Se at 2.47 Å, and lies 0.3 Å off the site.", "No starting structure put a second hole into the first one's distortion, so a state with two may lie lower than any here, which would deepen its level or add one.", "The remaining notes are on the crystal's structure and ground state.", "Another structure of this formula, one from Alexandria in space group Pna2_1, lies 6 meV per atom below the crystal."]}, "run_times": {"this_property": ["Our DFT code, r²SCAN DFPT permittivity and Born charges with their ground state (4 atoms, 150 k-points, further k-points of its own for the field's response): 29 s on 4 vCPUs (AMD EPYC).", "Our DFT code, RPA@r²SCAN dielectric matrix at one q-point with its ground state (4 atoms, 4 k-points, 869 empty bands, 150 eV screening cutoff): 8 s on 4 vCPUs (AMD EPYC).", "Our DFT code, DD-RSH-CAM single point (4 atoms, 108 k-points): 15 s on 16 vCPUs (AMD EPYC).", "Our DFT code, DD-RSH-CAM's screened stand-in single point with band energies (4 atoms, 108 k-points, bands at 1 k-point): 17 s on 16 vCPUs (AMD EPYC).", "Our DFT code, r²SCAN single point, 2 runs (4 atoms): 5 s (96 k-points) and 6 s (392 k-points) on 4 vCPUs (AMD EPYC).", "Our DFT code, r²SCAN single point with band energies, 3 runs (4 atoms): from 4 s (96 k-points, bands at 3 k-points) to 8 s (96 k-points, bands at 78 k-points) on 4 vCPUs (AMD EPYC), summing to 17 s.", "Our DFT code, HSE06 single point with band energies (4 atoms, 108 k-points, bands at 1 k-point): 15 s on 16 vCPUs (AMD EPYC).", "Our DFT code, r²SCAN DFPT Γ-point phonons, permittivity and Born charges with their ground state (4 atoms, 150 k-points, further k-points of its own for the field's response): 31 s on 4 vCPUs (AMD EPYC).", "pydefect, finite-size charge corrections, 21 runs: 2 to 4 s each on 4 vCPUs, summing to 52 s.", "Its runs, timed or not, include those on the perfect crystal, and the semilocal search for the defect's structures."]}}